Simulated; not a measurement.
{"compound": "Fe(C8H7F3NOS)2", "formula": "C16H14F6FeN2O2S2", "g_per_mol": 500.3, "ligands_with_charges_guessed_from_their_bond_lengths": {"C8H7F3NOS": "Cc1nc(C=C([O-])C(F)(F)F)sc1C, bound by 1 N and 1 O"}, "crystal": "The start is a measured structure (at 293 K, Fornalczyk et al., 2014, doi:10.1021/cg401930n; COD 4510359). As it's used here, it's in C2/c and is made of molecules, with 4 C16H14F6FeN2O2S2 in a primitive cell.", "method": "Plane-wave PAW DFT in VASP 6.6.1, at 520 eV, without spin–orbit coupling. rev-vdW-DF2 relaxed the crystal, with its cell and in its starting symmetry unless a mode at Γ proved clearly unstable, and the free molecule. r²SCAN-D4, r²SCAN+rVV10 and, in all but the dearest crystals, PBE0-D4 are single points on those structures. The compound is taken to stay this crystal and to evaporate whole: melting, other crystal forms, the loss of a ligand and decomposition weren't calculated, so a value doesn't show that it can be sublimed. Each molecule is in a cube that keeps it over 9 Å from its images, with a dipole correction. The crystal's k-mesh is 2×2×1 for its energies, in a primitive cell of 10.6×10.6×18.1 Å, and repeats over at least 10.5 Å for its relaxation. PBE0's exact exchange is cut off at 7 Å in both phases. No larger or smaller molecule was tried in the vapour. Every method shares rev-vdW-DF2's harmonic vibrations. The crystal has no thermal expansion or disorder, which overstates the entropy of sublimation and the pressure. The gas is ideal, with one conformer and any mirror image. Above its melting point the real pressure is the liquid's, which is lower. The vibrations come from finite differences, of 0.007 Å in the gas and 0.015 Å in the crystal, in a cell of 172 atoms at one k-point, with Phonopy and no dipole–dipole correction. Imaginary modes count as real, and none as under 8 cm⁻¹. By our own approximation, each group that can turn has a weak further spring, so that its entropy tends to a free rotor's and doesn't grow without limit.", "known_errors": ["In a check against measurements, rev-vdW-DF2 met our marks for enthalpies and temperatures, but missed our mark for changes between like compounds. They're mostly halides, carbonyls, cyclopentadienyls and β-diketonates, with no amide or alkoxide. Some vibrations, single points and gases' shapes were redone after its first scores.", "On 69 measured crystals the enthalpy's mean error was 13% in rev-vdW-DF2, 13% in r²SCAN-D4, 19% in r²SCAN+rVV10 and 11% in PBE0-D4, with biases of +8%, +3%, +17% and +3%. Part of that is the measurements', as two of one compound differ by 13% on average, in the 39 that have several. In rev-vdW-DF2 the change between 92 like pairs was off by 14 kJ/mol (81% of its mean size), with the right sign in 40 of the 53 changes of 10 kJ/mol or more.", "On 29, the kelvins at which a measured pressure is reached were off by 8%, 12%, 8% and 12%, in that order of methods, and the pressures by a mean 1.0, 1.6, 1.0 and 1.7 powers of ten. For the 16 metal-organics, hypothetical packings included, log10 of the calculated pressure over the measured one averaged +1.2, +1.9, +0.1 and +2.4, and 9 M(acac)3's entropies of sublimation were 12 to 20% too high, which r²SCAN+rVV10's high enthalpies offset.", "Hypothetical packings were off by 24% in 25 enthalpies and 15% in 6 temperatures, in rev-vdW-DF2. The worst temperature, ZrBr4's, was off by -44%.", "A second DFT program, our DFT code, repeated 44 early crystals' static energies on the same structures. It differed by a mean 1.5% in r²SCAN+rVV10, but was always lower in rev-vdW-DF2: by 4 to 7% for compounds with carbon, and by up to 18% for halides.", "In small crystals, 680 eV (six tested) or finer grids (five) moved the static energies by 0.6% at most. Another 3 Å on the least vacuum and the mesh's least repeat (eleven) moved them by up to 0.3%, or 2% in SbI3. A larger cell for the vibrations moved six crystals' entropies by up to 1.6%, and their lowest optical modes by up to 7%, but in 39 whose first cell had forces of over 0.04 eV/Å it moved the entropy by up to 6%, and in 17 of those a low mode by 10 to 58%. ", "For a random 30 early molecules of over 35 atoms, a longer search of the gas's shapes, from another seed, gained at most 0.6 kJ/mol (0.3% of the static energy). "], "spin": {"net_unpaired_electrons": "4", "about": "The lowest that was found in r²SCAN, for the molecule in its starting shape. It's held in both phases, with the crystal's molecules parallel.", "others_in_kJ_per_mol_above_it": {"2": 96, "0": 191}}, "sublimation": [{"change": "Fe(C8H7F3NOS)2, crystal → Fe(C8H7F3NOS)2, gas", "static_energy_kJ_per_mol": {"rev-vdW-DF2": 162.9, "r²SCAN-D4": 155.5, "r²SCAN+rVV10": 177.0, "PBE0-D4": 151.8, "range": "25.2 kJ/mol, 16% of their mean size"}, "enthalpy_at_298_K_kJ_per_mol": {"rev-vdW-DF2": 158.1, "r²SCAN-D4": 150.7, "r²SCAN+rVV10": 172.1, "PBE0-D4": 147.0, "range": "25.1 kJ/mol, 16% of their mean size"}, "entropy_at_298_K_and_1_bar_J_per_mol_K": 275, "zero_point_change_kJ_per_mol": -4.2}], "vapour_pressure_over_the_crystal": {"°C": [25, 150, 200, 250], "log10_Pa": {"r²SCAN-D4": [-7.0, 0.7, 2.6, 4.2], "r²SCAN+rVV10": [-10.8, -1.9, 0.3, 2.0], "PBE0-D4": [-6.4, 1.2, 3.0, 4.5]}, "K_at_which_it_is_133_Pa_(1_Torr)": {"rev-vdW-DF2": 482, "r²SCAN-D4": 459, "r²SCAN+rVV10": 526, "PBE0-D4": 447, "range": "79 K, 17% of their mean size"}}, "parts_of_the_first_static_energy_kJ_per_mol": {"parting_the_rigid_molecules_in_rev-vdW-DF2": 168.2, "their_relaxing_in_the_gas_in_rev-vdW-DF2": -5.2, "the_D4_term_of_r²SCAN-D4": 94.5, "the_D4_term_of_PBE0-D4": 164.2}, "in_rev-vdW-DF2": {"mean_bonds_Å": {"measured": {"Fe–O": 1.921, "Fe–N": 2.063}, "relaxed_crystal": {"Fe–O": 1.907, "Fe–N": 2.021}, "gas": {"Fe–O": 1.901, "Fe–N": 2.02}}, "crystal": {"density_g_per_cm3": 1.776, "short_contacts_between_molecules_Å": {"F···H": 2.39, "S···O": 3.18, "C···H": 2.76, "Fe···S": 3.61}, "lowest_optical_modes_at_Γ_cm-1": "15 23 26 30 31 34 35 36 37 37 40 41", "space_group": "C2/c", "hall_symbol": "-C 2yc", "cell_Å_and_degrees": [12.253, 17.338, 18.126, 90.0, 103.688, 90.0], "fractional_sites": "Fe 0.3908 0.6292 0.0213; S 0.1295 0.9653 0.1726; S 0.3738 0.8683 0.1186; F 0.7141 0.8650 0.0837; F 0.6264 0.9736 0.0955; F 0.6341 0.9322 0.9825; F 0.5684 0.7573 0.8623; F 0.3938 0.7546 0.7962; F 0.4644 0.8623 0.8512; O 0.7839 0.0497 0.0243; O 0.4180 0.6855 0.9373; N 0.5204 0.5672 0.0822; N 0.3776 0.7258 0.0814; C 0.9032 0.9569 0.1033; C 0.4111 0.8154 0.9830; C 0.0059 0.9985 0.1134; C 0.3872 0.7971 0.0540; C 0.2013 0.0464 0.1544; C 0.3586 0.7996 0.1846; C 0.1301 0.0939 0.1044; C 0.3614 0.7270 0.1547; C 0.8024 0.9842 0.0611; C 0.4263 0.7605 0.9317; C 0.3229 0.0572 0.1917; C 0.3437 0.8227 0.2610; C 0.6594 0.6691 0.0737; C 0.3478 0.6526 0.1929; C 0.6956 0.9382 0.0557; C 0.4622 0.7844 0.8609; H 0.4057 0.4008 0.1308; H 0.4195 0.8761 0.9697; H 0.3447 0.0300 0.2482; H 0.3434 0.1188 0.1993; H 0.3774 0.0324 0.1574; H 0.3891 0.8764 0.2810; H 0.3767 0.7779 0.3033; H 0.2546 0.8318 0.2607; H 0.2475 0.1846 0.0974; H 0.6058 0.7161 0.0862; H 0.6454 0.6665 0.0113; H 0.4195 0.6136 0.1941; H 0.7713 0.1221 0.1624; H 0.3413 0.6621 0.2516"}, "gas": {"Fe(C8H7F3NOS)2": {"search": "The learned potential OrbMol-v2 relaxed 16 shaken starts, with any groups turned, and no other isomer tried. DFT relaxed the shape that it has in the crystal's start, and the potential's lowest. They ended within 0.3 kJ/mol.", "ligand_atoms_at_bonding_distance": "Fe has 2 N and 2 O", "dipole_D_in_r²SCAN": 8.28, "symmetry_within_0.3_Å": {"symmetry_number": 2, "is_chiral": true}, "lowest_modes_cm-1": "15 23 25 29 30 49 53 65 66 85 87 97", "structure_Å": "Fe 0.510 0.044 0.023; S -1.495 -1.054 -3.876; S -1.991 0.754 3.720; F 1.462 3.243 -4.076; F 1.292 4.055 -2.040; F 3.061 2.888 -2.612; F 3.265 -2.343 2.895; F 1.626 -2.977 4.214; F 1.779 -3.790 2.178; O 1.276 1.430 -1.029; O 1.405 -1.199 1.149; N -0.511 -0.748 -1.529; N -0.765 0.638 1.472; C 0.201 0.995 -3.130; C 0.089 -0.970 3.143; C -0.502 -0.179 -2.748; C -0.767 0.070 2.692; C -1.919 -2.213 -2.655; C -2.496 1.833 2.457; C -1.301 -1.891 -1.474; C -1.730 1.630 1.338; C 1.017 1.703 -2.277; C 1.087 -1.522 2.371; C -2.827 -3.354 -2.977; C -3.611 2.800 2.689; C -1.388 -2.630 -0.177; C -1.826 2.353 0.033; C 1.708 2.967 -2.762; C 1.938 -2.653 2.925; H 0.093 1.344 -4.155; H -0.048 -1.340 4.157; H -3.798 -3.003 -3.363; H -3.021 -3.960 -2.083; H -2.390 -4.016 -3.742; H -3.362 3.521 3.485; H -4.537 2.285 2.990; H -3.825 3.370 1.777; H -0.396 -3.002 0.127; H -2.071 -3.485 -0.244; H -1.748 -1.966 0.627; H -1.995 1.643 -0.794; H -0.890 2.891 -0.184; H -2.648 3.079 0.032"}}}, "run_times": ["r²SCAN single point on a molecule, to choose its spin, in VASP, 3 runs (43 atoms): 86 to 266 s each on 16 vCPUs (AMD EPYC).", "rev-vdW-DF2 relaxation of a crystal and its cell in VASP (172 atoms): 8,321 s on 16 vCPUs (AMD EPYC).", "rev-vdW-DF2 force constants of a crystal by finite differences in VASP, 11 runs (172 atoms): 4,138 to 7,738 s each on 16 vCPUs (AMD EPYC, Intel Xeon).", "phonons and free energies from the force constants, in Phonopy (172 atoms): 3 s on 4 vCPUs (AMD EPYC).", "single points on a crystal, up to r²SCAN+rVV10, in VASP (172 atoms): 4,387 s on 16 vCPUs (AMD EPYC).", "single points on a crystal, up to PBE0, in VASP (172 atoms): 23,359 s on 32 vCPUs (AMD EPYC).", "rev-vdW-DF2 single point on a molecule in its crystal's shape, in VASP (43 atoms): 2,041 s on 16 vCPUs (AMD EPYC).", "a search of a molecule's shapes, with the learned potential OrbMol-v2 (43 atoms): 96 s on 8 vCPUs (AMD EPYC).", "rev-vdW-DF2 relaxation of a molecule in VASP, 2 runs (43 atoms): 3,023 to 3,880 s each on 16 vCPUs (AMD EPYC, Intel Xeon).", "rev-vdW-DF2 force constants of a molecule by finite differences in VASP, 3 runs (43 atoms): 4,864 to 7,188 s each on 16 vCPUs (AMD EPYC, Intel Xeon).", "single points on a molecule, up to r²SCAN+rVV10, in VASP (43 atoms): 2,602 s on 16 vCPUs (AMD EPYC).", "single points on a molecule, up to PBE0, in VASP (43 atoms): 2,754 s on 16 vCPUs (AMD EPYC)."]}